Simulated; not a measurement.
{"formula": "NpPuS3", "space_group": "Pnma", "property": "Bader charges", "method": {"name": "r²SCAN, with Bader's analysis of the density", "program": "our DFT code", "known_error": "In our tests on over 100 crystals, our DFT code's and VASP's mean charges of an element differed by 0.01 e in the median, and by about 0.3 e at most, in perchlorates, where our DFT code's match a calculation with all the electrons."}, "notes": ["A Bader charge is not an oxidation state: in a salt it's usually smaller, and in an alloy it also counts how the atoms share the space.", "Our own script averages the atoms' charges, and gives any maximum of the density on a bond between two like atoms of a non-metal or metalloid to those atoms.", "Electrons between the atoms, as in an electride, count as an atom's unless the density has a maximum there.", "The values leave out spin–orbit coupling.", "The remaining notes are on the crystal's structure and ground state.", "A partly filled 5f shell has several states in r²SCAN, and a calculation can end in one that is up to 0.1 eV per atom above the lowest, with another gap and another ranking of the magnetic orders.", "The ground state's moments on neptunium and plutonium are the spins alone, without the orbital moments that spin–orbit coupling brings. The real moments on neptunium and plutonium, and their order, may be quite different, or they may vanish.", "r²SCAN puts the filled 5f levels of neptunium and plutonium too high and the empty ones too low, which can close a gap, and then makes its magnetic order unreliable.", "r²SCAN can give a metal moments that are too large, or that the real one lacks, and can choose the wrong order."], "caution": "The crystal's structure or ground state is in some doubt; see the notes after the results.", "values": {"mean_charges_e": {"Np": 1.88, "Pu": 1.78, "S": -1.22}, "mean_basin_volumes_Å3": {"Np": 20.3, "Pu": 20.0, "S": 24.9}}, "structure": {"cell": {"a": 7.527, "b": 3.989, "c": 15.337}, "sites": [["Np", "4c", 0.2413, 0.25, 0.0405], ["Pu", "4c", 0.3758, 0.25, 0.7859], ["S", "4c", 0.1244, 0.25, 0.4283], ["S", "4c", 0.3446, 0.25, 0.2198], ["S", "4c", 0.4861, 0.25, 0.6057]], "relaxed_in": "r²SCAN", "starting_structure": "a calculated one from the Alexandria database"}, "ground_state": {"method": "r²SCAN", "program": "our DFT code", "energy_above_hull_meV_per_atom": 0, "magnetic_order": "ferromagnetic"}, "notes_on_the_results": {"notes": ["The remaining notes are on the crystal's structure and ground state.", "The ground state's bands, in r²SCAN, touch or overlap only slightly, and that functional can close a real gap.", "Spin–orbit coupling takes the ground state's density of states at the Fermi level from 0.06 to 0.09 per eV per atom."]}, "run_times": {"this_property": ["Our DFT code, r²SCAN single point with Bader charges (20 atoms, 200 k-points, spin-polarised): 17 min on 16 vCPUs (AMD EPYC)."]}}